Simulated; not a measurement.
{"formula": "InPaBr6", "space_group": "C2/m", "property": "refractive index and optical absorption", "method": {"name": "r²SCAN+rVV10 by independent particles, moved to HSE06's gap, without excitons, local fields, phonons or spin–orbit coupling", "program": "dft", "known_error": "In our tests on 54 crystals with direct gaps over 1.2 eV, it missed the refractive index measured below the gap by 3% on average, while Abbe numbers were about a quarter too high, and absorption near the edge was often only half the measured."}, "notes": ["Local fields would lower the index and the absorption most for light polarised perpendicular to its layers. In our tests on four layered semiconductors, that index less the one within the layers was 0.2 to 0.6 too high, so a large birefringence may be half the real one, and a small one many times too small or of the wrong sign. If p, d or f levels of Pa form a band edge, spin–orbit coupling mixes them, which can brighten a weak or forbidden transition, though not one that parity forbids, and can shrink the spread between polarisations. r²SCAN+rVV10 misplaces the f levels of Pa, so the transitions from or to them are unreliable.", "The onsets share the error of HSE06's gap. In our three tests on gaps that end in an empty f level, HSE06 without spin–orbit coupling lay 0 to 1.1 eV above the measured optical gap.", "Coordinates of k are in the reciprocal axes of the conventional cell.", "The remaining notes are on the crystal's structure and ground state.", "Few compounds of Pa have been made, so a missing competing phase is likelier than usual.", "Where empty 5f levels set the gap, that in r²SCAN+rVV10 can be far narrower than a hybrid functional's, and we haven't tested it against measurement.", "With spin–orbit coupling a gap in r²SCAN+rVV10 is usually too narrow, so it needn't be nearer the real one than the gap without."], "caution": "Some of these results are doubtful; see the notes after them.", "structure": {"cell": {"a": 7.71, "b": 11.207, "c": 7.012, "beta": 104.66}, "sites": [["In", "2a", 0, 0, 0], ["Pa", "2d", 0, 0.5, 0.5], ["Br", "4i", 0.2302, 0, 0.6812], ["Br", "8j", 0.1766, 0.331, 0.7532]], "relaxed_in": "r²SCAN+rVV10", "starting_structure": "a calculated one from the Alexandria database"}, "values": {"refractive_index_at_long_wavelengths": 2.05, "electronic_permittivity": 4.22, "refractive_index_at_589_nm": 2.19, "refractive_index_at_589_nm_by_polarisation": {"along b": 2.05, "nearly perpendicular to the ab plane": 2.2, "at 4° from a": 2.3}, "birefringence_at_long_wavelengths": 0.158, "birefringence_at_589_nm": 0.243, "abbe_number": null, "onset_of_direct_absorption_at_1_per_μm_eV": 2.81, "onset_above_band_gap_eV": 0.39, "onset_of_direct_absorption_at_10_per_μm_eV": 3.14, "direct_absorption_at_589_nm_per_μm": 0, "efficiency_of_an_ideal_solar_cell_0.5_μm_thick_by_direct_absorption_percent": 6.9}, "ground_state": {"method": "r²SCAN+rVV10", "program": "dft", "energy_above_hull_meV_per_atom": 32, "magnetic_order": "none"}, "notes_on_the_results": {"notes": ["Every transition is moved up by 1.01 eV, which makes the least direct gap 2.45 eV, as in HSE06. The band gap in HSE06 is 2.41 eV, and without phonons nothing is absorbed between the two.", "The transition across r²SCAN+rVV10's least direct gap, at the zone-boundary point k = (0, 1, 0.5), is forbidden or nearly so: its Kane energy 2|p|²/m is under 0.01 eV. The first transition at that point whose mean Kane energy is 1 eV or more lies 2.37 eV higher.", "Direct absorption that is under 1 per μm, but can still matter in a thick piece, begins at the least direct gap of 2.45 eV.", "Some polarisation reaches 1 per μm at 2.72 eV, and at 2.88 eV all of them do, a spread of 0.16 eV. The first polarisation lies at 41° from a and the last along b, 90° apart.", "Up to 9 eV, the mean ε₂, smoothed by 0.1 eV, has peaks of 2.6 at 3.4 eV, 2.7 at 4.2 eV and 7.2 at 6.7 eV.", "The mean index rises by 0.1481 from 656 to 486 nm, for an Abbe number of 8.0, which doesn't count, since the crystal absorbs at or near those wavelengths.", "Sunlight (AM1.5G) offers 7.3 mA/cm² above the band gap of 2.41 eV, of which a film 500 nm thick on a mirror, with no reflection at its front, absorbs 3.6. With only the radiative loss of a perfect absorber with that gap, a film's efficiency would be 6.9%.", "Spin–orbit coupling, which is left out, narrows the least direct gap by 0.15 eV, and may move the onsets by as much."]}, "run_times": {"this_property": ["HSE06 single point with band energies (8 atoms, 63 k-points, bands at 6 k-points): 3.1 min on 16 vCPUs (Intel Xeon).", "r²SCAN+rVV10 single point with independent-particle optics (8 atoms, 63 k-points, 96 bands, k·p interpolation between the k-points): 2.1 min on 4 vCPUs (Intel Xeon).", "r²SCAN+rVV10 single point with independent-particle optics (8 atoms, 63 k-points, 1 k-point for the optics, 27 empty bands): 1.7 min on 4 vCPUs (Intel Xeon).", "Together these used 65 vCPU-minutes."]}}